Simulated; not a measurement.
{"formula": "AgPSe2", "space_group": "P2_12_12_1", "property": "infrared spectrum", "method": {"name": "r²SCAN+rVV10, from the harmonic vibrations at Γ and the Born charges, with the response to a field in r²SCAN", "program": "dft", "known_error": "In our tests of r²SCAN on 200 measured infrared and Raman lines of 41 crystals, half of the frequencies were within 1.6% and nine in ten within 7%, soft ones worst, but no intensity was compared with a measurement."}, "notes": ["By symmetry, the optical modes are 12A, seen in Raman spectra alone; and 11B1 + 11B2 + 11B3, seen in both Raman and infrared spectra.", "Only a few kinds of bond are examined in naming a mode's motion, so it may also stretch others.", "The lines are at their harmonic, transverse frequencies. Stability away from Γ wasn't calculated. Intensities are areas, averaged over directions and for a mole of the formula as it's written. A relative one has the largest as 100, and is null where symmetry forbids the line. Brackets give the direction of the field that is absorbed. Only the main shares of the kinetic energy are given.", "The remaining notes are on the crystal's structure and ground state.", "r²SCAN+rVV10 puts Cu's and Ag's filled d levels too high, so such a compound's gap is typically 0.6 to 1.1 eV too narrow, and can close."], "caution": "Some of these results are doubtful; see the notes after them.", "structure": {"cell": {"a": 4.744, "b": 6.946, "c": 12.394}, "sites": [["Ag", "4a", 0.0852, 0.0732, 0.3229], ["P", "4a", -0.0296, 0.8025, 0.6015], ["Se", "4a", 0.1618, 0.047, 1.0067], ["Se", "4a", 0.1666, 0.632, 0.7378]], "relaxed_in": "r²SCAN+rVV10", "starting_structure": "a calculated one from the Alexandria database"}, "values": {"infrared_active_lines": 33, "strongest_line_cm-1": 299, "its_intensity_km_per_mol": 225, "total_intensity_km_per_mol": 527, "highest_polar_longitudinal_frequency_cm-1": 382, "lines": [{"frequency_cm-1": 19, "symmetry": "A", "relative_intensity": null, "raman_active": true, "kinetic_energy": "Ag 56%, Se 41%"}, {"frequency_cm-1": 27, "symmetry": "A", "relative_intensity": null, "raman_active": true, "kinetic_energy": "Ag 59%, Se 34%"}, {"frequency_cm-1": 34, "symmetry": "B2 (∥ b)", "relative_intensity": 0, "raman_active": true, "kinetic_energy": "Ag 68%, Se 30%"}, {"frequency_cm-1": 38, "symmetry": "B3 (∥ a)", "relative_intensity": 0, "raman_active": true, "kinetic_energy": "Ag 90%"}, {"frequency_cm-1": 39, "symmetry": "B1 (∥ c)", "relative_intensity": 0, "raman_active": true, "kinetic_energy": "Ag 86%"}, {"frequency_cm-1": 41, "symmetry": "B2 (∥ b)", "relative_intensity": 0, "raman_active": true, "kinetic_energy": "Ag 71%, Se 26%"}, {"frequency_cm-1": 44, "symmetry": "A", "relative_intensity": null, "raman_active": true, "kinetic_energy": "Ag 76%, Se 21%"}, {"frequency_cm-1": 48, "symmetry": "B1 (∥ c)", "relative_intensity": 0, "raman_active": true, "kinetic_energy": "Se 48%, Ag 47%"}, {"frequency_cm-1": 53, "symmetry": "B3 (∥ a)", "relative_intensity": 0, "raman_active": true, "kinetic_energy": "Ag 71%, Se 28%"}, {"frequency_cm-1": 64, "symmetry": "B2 (∥ b)", "relative_intensity": 2, "raman_active": true, "kinetic_energy": "Ag 50%, Se 43%"}, {"frequency_cm-1": 73, "symmetry": "B1 (∥ c)", "relative_intensity": 0, "raman_active": true, "kinetic_energy": "Se 66%, P 18%, Ag 16%"}, {"frequency_cm-1": 75, "symmetry": "B1 (∥ c)", "relative_intensity": 5, "raman_active": true, "kinetic_energy": "Ag 49%, Se 44%"}, {"frequency_cm-1": 79, "symmetry": "A", "relative_intensity": null, "raman_active": true, "kinetic_energy": "Se 43%, Ag 42%"}, {"frequency_cm-1": 83, "symmetry": "B3 (∥ a)", "relative_intensity": 0, "raman_active": true, "kinetic_energy": "Se 60%, Ag 27%"}, {"frequency_cm-1": 87, "symmetry": "B2 (∥ b)", "relative_intensity": 0, "raman_active": true, "kinetic_energy": "Se 70%, P 19%"}, {"frequency_cm-1": 103, "symmetry": "A", "relative_intensity": null, "raman_active": true, "kinetic_energy": "Se 81%"}, {"frequency_cm-1": 114, "symmetry": "B3 (∥ a)", "relative_intensity": 0, "raman_active": true, "kinetic_energy": "Se 84%, P 15%"}, {"frequency_cm-1": 125, "symmetry": "B3 (∥ a)", "relative_intensity": 2, "raman_active": true, "kinetic_energy": "Se 70%, Ag 17%"}, {"frequency_cm-1": 129, "symmetry": "A", "relative_intensity": null, "raman_active": true, "kinetic_energy": "Se 81%"}, {"frequency_cm-1": 130, "symmetry": "B2 (∥ b)", "relative_intensity": 0, "raman_active": true, "kinetic_energy": "Se 80%, Ag 15%"}, {"frequency_cm-1": 131, "symmetry": "B1 (∥ c)", "relative_intensity": 0, "raman_active": true, "kinetic_energy": "Se 90%"}, {"frequency_cm-1": 136, "symmetry": "A", "relative_intensity": null, "raman_active": true, "kinetic_energy": "Se 83%"}, {"frequency_cm-1": 139, "symmetry": "B2 (∥ b)", "relative_intensity": 0, "raman_active": true, "kinetic_energy": "Se 95%"}, {"frequency_cm-1": 153, "symmetry": "B3 (∥ a)", "relative_intensity": 1, "raman_active": true, "kinetic_energy": "Se 80%"}, {"frequency_cm-1": 161, "symmetry": "B1 (∥ c)", "relative_intensity": 0, "raman_active": true, "kinetic_energy": "Se 66%, Ag 29%"}, {"frequency_cm-1": 162, "symmetry": "B3 (∥ a)", "relative_intensity": 1, "raman_active": true, "kinetic_energy": "Se 76%, Ag 22%"}, {"frequency_cm-1": 165, "symmetry": "A", "relative_intensity": null, "raman_active": true, "kinetic_energy": "Se 89%"}, {"frequency_cm-1": 165, "symmetry": "B2 (∥ b)", "relative_intensity": 0, "raman_active": true, "kinetic_energy": "Se 76%"}, {"frequency_cm-1": 172, "symmetry": "B1 (∥ c)", "relative_intensity": 3, "raman_active": true, "kinetic_energy": "Se 76%, Ag 23%"}, {"frequency_cm-1": 179, "symmetry": "B1 (∥ c)", "relative_intensity": 1, "raman_active": true, "kinetic_energy": "Se 88%"}, {"frequency_cm-1": 181, "symmetry": "B3 (∥ a)", "relative_intensity": 4, "raman_active": true, "kinetic_energy": "Se 77%, Ag 22%"}, {"frequency_cm-1": 182, "symmetry": "A", "relative_intensity": null, "raman_active": true, "kinetic_energy": "Se 60%, Ag 39%"}, {"frequency_cm-1": 185, "symmetry": "B2 (∥ b)", "relative_intensity": 3, "raman_active": true, "kinetic_energy": "Se 66%, Ag 33%"}, {"frequency_cm-1": 265, "symmetry": "A", "relative_intensity": null, "raman_active": true, "kinetic_energy": "P 74%, Se 26%", "motion": "stretches P–Se"}, {"frequency_cm-1": 268, "symmetry": "B3 (∥ a)", "relative_intensity": 48, "raman_active": true, "kinetic_energy": "P 76%, Se 24%", "motion": "stretches P–Se"}, {"frequency_cm-1": 297, "symmetry": "A", "relative_intensity": null, "raman_active": true, "kinetic_energy": "P 77%, Se 23%", "motion": "stretches P–Se"}, {"frequency_cm-1": 299, "symmetry": "B1 (∥ c)", "relative_intensity": 100, "raman_active": true, "kinetic_energy": "P 80%, Se 20%", "motion": "stretches P–Se"}, {"frequency_cm-1": 307, "symmetry": "B3 (∥ a)", "relative_intensity": 1, "raman_active": true, "kinetic_energy": "P 81%, Se 19%", "motion": "stretches P–Se"}, {"frequency_cm-1": 310, "symmetry": "B2 (∥ b)", "relative_intensity": 0, "raman_active": true, "kinetic_energy": "P 82%, Se 18%", "motion": "stretches P–Se"}, {"frequency_cm-1": 347, "symmetry": "B1 (∥ c)", "relative_intensity": 21, "raman_active": true, "kinetic_energy": "P 81%, Se 19%", "motion": "stretches P–Se"}, {"frequency_cm-1": 357, "symmetry": "B2 (∥ b)", "relative_intensity": 0, "raman_active": true, "kinetic_energy": "P 78%, Se 21%", "motion": "stretches P–Se"}, {"frequency_cm-1": 366, "symmetry": "B3 (∥ a)", "relative_intensity": 7, "raman_active": true, "kinetic_energy": "P 79%, Se 21%", "motion": "stretches P–Se"}, {"frequency_cm-1": 367, "symmetry": "A", "relative_intensity": null, "raman_active": true, "kinetic_energy": "P 82%, Se 18%", "motion": "stretches P–Se"}, {"frequency_cm-1": 374, "symmetry": "B2 (∥ b)", "relative_intensity": 24, "raman_active": true, "kinetic_energy": "P 79%, Se 21%", "motion": "stretches P–Se"}, {"frequency_cm-1": 381, "symmetry": "B1 (∥ c)", "relative_intensity": 4, "raman_active": true, "kinetic_energy": "P 80%, Se 20%", "motion": "stretches P–Se"}]}, "ground_state": {"method": "r²SCAN+rVV10", "program": "dft", "energy_above_hull_meV_per_atom": 117, "magnetic_order": "none"}, "notes_on_the_results": {"notes": ["The Born charges, as means over directions and each element's atoms, are 0.91 for Ag, 1.69 for P and −1.30 for Se. A line's dipole needn't follow from the mean Born charges, since their principal values run from 0.41 to 1.33 for Ag, from 0.80 to 2.55 for P and from −2.25 to −0.53 for Se.", "The lowest vibration at Γ, at 19 cm⁻¹, is too near zero to tell whether the crystal would distort.", "The remaining notes are on the crystal's structure and ground state.", "The crystal's relaxation moved far from the starting structure."]}, "run_times": {"this_property": ["r²SCAN+rVV10 finite-difference Γ-point phonons with their ground state (16 atoms, 40 k-points): 3.4 min on 16 vCPUs (Intel Xeon).", "r²SCAN DFPT permittivity and Born charges with their ground state (16 atoms, 40 k-points, further k-points of its own for the field's response): 83 s on 16 vCPUs (Intel Xeon).", "Together these used 77 vCPU-minutes."]}}